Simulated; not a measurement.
{"formula": "NaLiTe", "space_group": "Pnma", "property": "refractive index and optical absorption", "method": {"name": "r²SCAN+rVV10 by independent particles, moved to HSE06's gap, without excitons, local fields, phonons or spin–orbit coupling", "program": "dft", "known_error": "In our tests on 54 crystals with direct gaps over 1.2 eV, it missed the refractive index measured below the gap by 3% on average, while Abbe numbers were about a quarter too high, and absorption near the edge was often only half the measured."}, "notes": ["If p, d or f levels of Te form a band edge, spin–orbit coupling mixes them, which can shrink the spread between polarisations.", "The onsets share the error of HSE06's gap. In our tests on 150 semiconductors to which it gave 1 to 4 eV, HSE06 missed the measured gap by 0.3 eV on average, and was up to about 1 eV too narrow in ionic ones.", "The remaining notes are on the crystal's structure and ground state.", "The gap in r²SCAN+rVV10 is typically 20 to 30% too narrow, by our tests.", "With spin–orbit coupling a gap in r²SCAN+rVV10 is usually too narrow, so it needn't be nearer the real one than the gap without."], "caution": "Some of these results are doubtful; see the notes after them.", "values": {"refractive_index_at_long_wavelengths": 2.26, "electronic_permittivity": 5.09, "refractive_index_at_589_nm": 2.4, "refractive_index_at_589_nm_by_polarisation": {"along a": 2.41, "along b": 2.39, "along c": 2.41}, "birefringence_at_long_wavelengths": 0.01, "birefringence_at_589_nm": 0.019, "abbe_number": 11, "onset_of_direct_absorption_at_1_per_μm_eV": 3.34, "onset_above_band_gap_eV": 0.11, "onset_of_direct_absorption_at_10_per_μm_eV": 4.09, "direct_absorption_at_589_nm_per_μm": 0, "efficiency_of_an_ideal_solar_cell_0.5_μm_thick_by_direct_absorption_percent": 2.1}, "structure": {"cell": {"a": 7.641, "b": 4.565, "c": 8.29}, "sites": [["Na", "4c", 0.0151, 0.25, 0.1855], ["Li", "4c", 0.1428, 0.25, 0.5711], ["Te", "4c", 0.2738, 0.25, 0.8921]], "relaxed_in": "r²SCAN+rVV10", "starting_structure": "a measured one from the Crystallography Open Database"}, "ground_state": {"method": "r²SCAN+rVV10", "program": "dft", "energy_above_hull_meV_per_atom": 0, "magnetic_order": "none"}, "notes_on_the_results": {"notes": ["Every transition is moved up by 0.12 eV, which makes the least direct gap 3.23 eV, as in HSE06. That is also its band gap.", "The transition across r²SCAN+rVV10's least direct gap, at Γ, is allowed: its Kane energy 2|p|²/m is 3.82 eV, as a mean over polarisations (11 along a, 0.00 along b and 0.00 along c). Another strong transition lies only 0.11 eV higher, and isn't counted.", "Some polarisation reaches 1 per μm at 3.25 eV, and at 3.36 eV all of them do, a spread of 0.11 eV. By axis, it is first reached at 3.25 eV along a, 3.36 eV along b and 3.36 eV along c.", "Up to 10 eV, the mean ε₂, smoothed, has a peak of 12 at 5.0 eV.", "Spin–orbit coupling, which is left out, narrows the least direct gap by 0.25 eV, and may move the onsets by as much."]}, "run_times": {"this_property": ["HSE06 single point with band energies (12 atoms, 24 k-points, bands at 5 k-points): 11 s on 16 vCPUs (AMD EPYC).", "r²SCAN+rVV10 single point with independent-particle optics, 2 runs (12 atoms, 60 k-points): 16 s (1 k-point for the optics, 24 empty bands) and 2.9 min (54 empty bands) on 4 vCPUs (AMD EPYC).", "Together these used 15 vCPU-minutes."]}}